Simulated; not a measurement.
{"formula": "SrAgSn4", "space_group": "P2_1/m", "property": "Bader charges", "method": {"name": "r²SCAN, with Bader's analysis of the density", "program": "our DFT code", "known_error": "In our tests on over 100 crystals, our DFT code's and VASP's mean charges of an element differed by 0.01 e in the median, and by about 0.3 e at most, in perchlorates, where our DFT code's match a calculation with all the electrons."}, "notes": ["Sites are numbered by element in the order of the structure's list, and are given only where an element's atoms differ by 0.05 e or more.", "A Bader charge is not an oxidation state: in a salt it's usually smaller, and in an alloy it also counts how the atoms share the space.", "Our own script averages the atoms' charges, and gives any maximum of the density on a bond between two like atoms of a non-metal or metalloid to those atoms.", "Electrons between the atoms, as in an electride, count as an atom's unless the density has a maximum there.", "The values leave out spin–orbit coupling.", "The remaining notes are on the crystal's structure and ground state.", "r²SCAN puts grey tin, the reference for Sn, about 0.1 eV per atom too far below white tin, the metal (against the real difference in Mehl et al., arXiv:2010.07168). So a metal's formation energy can be about 0.1 eV too high for each Sn atom, as our fit to measured intermetallics also finds, with a wide scatter. That changes its energy above the hull only where elemental Sn is a competing phase."], "structure": {"cell": {"a": 4.784, "b": 7.285, "c": 9.698, "beta": 103.57}, "sites": [["Sr", "2e", 0.3837, 0.25, 0.7634], ["Ag", "2e", 0.7087, 0.25, 0.4325], ["Sn", "2a", 0, 0, 0], ["Sn", "2e", 0.5628, 0.25, 0.1295], ["Sn", "4f", 0.1769, 0.0442, 0.3634]], "relaxed_in": "r²SCAN", "starting_structure": "a calculated one from the Alexandria database"}, "values": {"mean_charges_e": {"Sr": 1.38, "Ag": -0.44, "Sn": -0.23}, "charges_of_unlike_sites_e": {"Sn1": -0.34, "Sn2": -0.18, "Sn3": -0.2}, "mean_basin_volumes_Å3": {"Sr": 20.9, "Ag": 22.0, "Sn": 30.3}}, "ground_state": {"method": "r²SCAN", "program": "our DFT code", "energy_above_hull_meV_per_atom": 117, "magnetic_order": "none"}, "run_times": {"this_property": ["Our DFT code, r²SCAN single point with Bader charges (12 atoms, 300 k-points): 17 s on 16 vCPUs (AMD EPYC)."]}}